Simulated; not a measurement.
{"formula": "FrBeF3", "space_group": "Pnma", "property": "spin–orbit splittings at the band edges", "method": {"name": "r²SCAN with spin–orbit coupling", "program": "dft", "known_error": "In our tests on 11 semiconductors with no atom heavier than tellurium, r²SCAN's split-off energies were typically 5% under the measured ones (in Carrier and Wei, arXiv:cond-mat/0403409), while its gaps are usually too narrow, and its spin splittings have had only one test against measurement (Sakano et al., arXiv:1205.3005)."}, "notes": ["The bands, and so the gap, were made self-consistent with spin–orbit coupling, with no atom moved.", "The crystal has an inversion, which with time reversal keeps every level twofold, so no band's spins are split.", "Coordinates of k are in the reciprocal axes of the conventional cell.", "The remaining notes are on the crystal's structure and ground state.", "Nearly all the compounds of Fr from which the hull is built are copies of like elements' compounds, so a missing competing phase is likelier than usual.", "The gap of a halide in r²SCAN is typically 25 to 35% too narrow, by our tests.", "With spin–orbit coupling a gap in r²SCAN is usually too narrow, so it needn't be nearer the real one than the gap without."], "structure": {"cell": {"a": 4.893, "b": 6.187, "c": 12.737}, "sites": [["Fr", "4c", 0.2352, 0.25, 0.1062], ["Be", "4c", 0.3125, 0.25, 0.8196], ["F", "4c", 0.1274, 0.25, 0.7169], ["F", "8d", 0.2379, 0.5441, 0.3811]], "relaxed_in": "r²SCAN", "starting_structure": "a guess, made by putting other elements into another crystal's structure, with its cell estimated from like compounds, by learned potentials and a fit to DFT's volumes"}, "values": {"r²SCAN_gap_without_the_coupling_eV": 7.03, "r²SCAN_gap_with_the_coupling_eV": 6.9, "valence_top_at": "near k = (0, 0.46, 0.35)", "conduction_bottom_at": "Γ", "valence_spin_splitting_meV": 0, "valence_spin_splitting_coefficient_α_eV_Å": 0, "conduction_spin_splitting_meV": 0, "conduction_spin_splitting_coefficient_α_eV_Å": 0}, "ground_state": {"method": "r²SCAN", "program": "dft", "energy_above_hull_meV_per_atom": 2, "magnetic_order": "none"}, "notes_on_the_results": {"notes": ["Without the coupling, neither edge is a threefold level that lies clear of the other bands, so no split-off energy is given."]}, "run_times": {"this_property": ["r²SCAN+SOC single point with band energies (20 atoms, 24 k-points, with a search for the band edges over many further k-points): 8.8 min on 16 vCPUs (Intel Xeon)."]}}